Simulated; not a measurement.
{"formula": "AgSn3Cl7", "space_group": "P2_1", "property": "orbital make-up of the electronic states", "method": {"name": "r²SCAN+rVV10, with Löwdin's projections of the states", "program": "our DFT code", "known_error": "In our tests on 61 crystals, our DFT code and VASP agreed within 0.05 eV on a centre and 1 point on a share nine times in ten, but another choice of orbitals often changes a share by 10 to 60% of itself, and typically moves a centre by 0.1 eV, or by 0.3 for an early metal's d and 0.7 for a metal's p."}, "notes": ["Our DFT code projects the states on free atoms' orbitals, made orthogonal by Löwdin's method, and our own script averages over energy, so counts and shares are approximate.", "A shell's centre is the mean energy of the middle 80% of its filled states, over all its element's atoms, and its marks are the means around their 10% and 90% points. Its count includes its share of the bonds, so a formally empty shell has one too.", "Energies are from the valence-band top, and states are counted down to −12 eV, or −17 for Sn 5s, Sn 5p and Cl 3p. A shell may have gaps between its marks, so its centre is a mean and needn't be a level. Weight in a distant band can pull a mark far out, and the centre too.", "The shares of the highest filled and the lowest empty state are means over any states that are degenerate with them. Those within 0.3 eV can differ, since a flatter band nearby can outweigh that state.", "The rest of the states lies in shells that aren't named, such as most elements' outer s, or in no orbital, as between the atoms. Most metals' empty p shells aren't projected on, so their neighbours' counts and shares take in part of that weight.", "These states are calculated without spin–orbit coupling, which would split Sn 5p.", "The remaining notes are on the crystal's structure and ground state.", "r²SCAN+rVV10 puts Cu's and Ag's filled d levels too high, so such a compound's gap is typically 1 to 2 eV too narrow, and can close.", "With spin–orbit coupling a gap in r²SCAN+rVV10 is usually too narrow, so it needn't be nearer the real one than the gap without."], "caution": "The crystal's structure or ground state is in some doubt; see the notes after the results.", "values": {"filled_shells": {"Ag 4d": {"electrons_per_atom": 9.9, "centre_eV": -2.04, "lower_mark_eV": -3.8, "upper_mark_eV": -0.7}, "Sn 5s": {"electrons_per_atom": 1.9, "centre_eV": -4.92, "lower_mark_eV": -8.4, "upper_mark_eV": -0.8}, "Sn 5p": {"electrons_per_atom": 1.4, "centre_eV": null, "lower_mark_eV": null, "upper_mark_eV": -1.1}, "Cl 3p": {"electrons_per_atom": 5.4, "centre_eV": -2.91, "lower_mark_eV": -4.9, "upper_mark_eV": -1.2}}, "shares_within_0.3_eV_of_the_valence_band_top_percent": {"Cl 3p": 47, "Ag 4d": 46, "Sn 5s": 3, "Sn 5p": 2, "the rest": 2}, "shares_within_0.3_eV_of_the_conduction_band_bottom_percent": {"Sn 5p": 71, "Cl 3p": 13, "Sn 5s": 3, "the rest": 12}, "shares_of_the_highest_filled_state_percent": {"Cl 3p": 48, "Ag 4d": 47, "Sn 5s": 2, "Sn 5p": 2, "the rest": 1}, "shares_of_the_lowest_empty_state_percent": {"Sn 5p": 63, "Cl 3p": 13, "Sn 5s": 7, "the rest": 17}}, "structure": {"cell": {"a": 6.912, "b": 10.762, "c": 8.606, "beta": 104.56}, "sites": [["Ag", "2a", -0.0271, 0, -0.0419], ["Sn", "2a", -0.0838, 0.3196, 0.6657], ["Sn", "2a", 0.3571, 0.4066, 0.4979], ["Sn", "2a", 0.4501, 0.1947, 1.0325], ["Cl", "2a", 0.1211, 0.516, 0.748], ["Cl", "2a", 0.0765, 0.2522, 1.0102], ["Cl", "2a", -0.017, 0.3704, 0.3731], ["Cl", "2a", 0.2225, 0.1887, 0.6776], ["Cl", "2a", 0.3389, 0.5507, 0.2523], ["Cl", "2a", 0.3538, 0.9691, 0.0564], ["Cl", "2a", 0.5252, 0.7147, 0.6506]], "relaxed_in": "r²SCAN+rVV10", "starting_structure": "a calculated one from the Alexandria database"}, "ground_state": {"method": "r²SCAN+rVV10", "program": "our DFT code", "energy_above_hull_meV_per_atom": 45, "magnetic_order": "none"}, "notes_on_the_results": {"notes": ["Part of Sn 5p lies far down, among the s bands, which pull its lower mark down to −15.2 eV, and can pull its centre too, which comes out at −4.78 eV, so neither is given as a value.", "The remaining notes are on the crystal's structure and ground state.", "The crystal's relaxation moved far from the starting structure."]}, "run_times": {"this_property": ["Our DFT code, r²SCAN+rVV10 single point with density of states (22 atoms, 36 k-points, 378-point k-mesh for the density of states): 3.3 min on 16 vCPUs (Intel Xeon)."]}}